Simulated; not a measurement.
{"formula": "Ag3IrF8", "space_group": "C2", "property": "Bader charges", "method": {"name": "r²SCAN, with Bader's analysis of the density", "program": "our DFT code", "known_error": "In our tests on over 100 crystals, our DFT code's and VASP's mean charges of an element differed by 0.01 e in the median, and by about 0.3 e at most, in perchlorates, where our DFT code's match a calculation with all the electrons."}, "notes": ["Sites are numbered by element in the order of the structure's list, and are given only where an element's atoms differ by 0.05 e or more.", "A Bader charge is not an oxidation state: in a salt it's usually smaller, and in an alloy it also counts how the atoms share the space.", "Our own script averages the atoms' charges, and gives any maximum of the density on a bond between two like atoms of a non-metal or metalloid to those atoms.", "Electrons between the atoms, as in an electride, count as an atom's unless the density has a maximum there.", "The values leave out spin–orbit coupling.", "The remaining notes are on the crystal's structure and ground state.", "Without a U, r²SCAN can turn an insulating oxide or halide with moments into a metal.", "The magnetic orders were compared without spin–orbit coupling, which is strong on Ir, and can change which is lowest.", "r²SCAN can give a metal moments that are too large, or that the real one lacks, and can choose the wrong order."], "caution": "The crystal's structure or ground state is in some doubt; see the notes after the results.", "values": {"mean_charges_e": {"Ag": 0.94, "Ir": 2.22, "F": -0.63}, "charges_of_unlike_sites_e": {"Ag1": 1.0, "Ag2": 0.94, "Ag3": 1.03, "Ag4": 0.96, "Ag5": 0.85, "F1": -0.63, "F2": -0.6, "F3": -0.69, "F4": -0.69, "F5": -0.6, "F6": -0.62, "F7": -0.61, "F8": -0.61}, "mean_basin_volumes_Å3": {"Ag": 18.7, "Ir": 12.1, "F": 13.4}}, "structure": {"cell": {"a": 8.714, "b": 14.395, "c": 6.881, "beta": 124.66}, "sites": [["Ag", "2a", 0, 0, 0], ["Ag", "2a", 0, 0.4959, 0], ["Ag", "2b", 0, 0.3753, 0.5], ["Ag", "2b", 0, 0.8731, 0.5], ["Ag", "4c", 0.1772, 0.1014, 0.5059], ["Ir", "2a", 0, 0.247, 0], ["Ir", "2a", 0, 0.7545, 0], ["F", "4c", 0.0138, 0.2466, 0.2963], ["F", "4c", 0.0431, 0.7503, 0.3075], ["F", "4c", 0.0646, 0.9988, 0.7464], ["F", "4c", 0.0948, 0.4849, 0.366], ["F", "4c", 0.1755, 0.6539, 0.1105], ["F", "4c", 0.1772, 0.855, 0.123], ["F", "4c", 0.1794, 0.1482, 0.151], ["F", "4c", 0.1808, 0.3445, 0.1447]], "relaxed_in": "r²SCAN", "starting_structure": "a calculated one from the Alexandria database"}, "ground_state": {"method": "r²SCAN", "program": "our DFT code", "energy_above_hull_meV_per_atom": 30, "magnetic_order": "ferrimagnetic", "kind_of_order_is_decided_in_this_method": false}, "notes_on_the_results": {"notes": ["The remaining notes are on the crystal's structure and ground state.", "The crystal's relaxation began in space group C222 with 12 atoms in the primitive cell, and didn't keep that symmetry.", "The magnetic order is undecided, since the lowest states are too close to rank with confidence.", "Against the structure on which the magnetic orders were first compared, the lowest one's relaxation strains the crystal by up to 17.3% and shifts atoms by up to 1.16 Å.", "Relaxed from the crystal's structure, a start with parallel spins ends as low or lower, so the magnetic order is in doubt."]}, "run_times": {"this_property": ["Our DFT code, r²SCAN single point with Bader charges (24 atoms, 288 k-points, spin-polarised): 6.0 min on 16 vCPUs (AMD EPYC)."]}}